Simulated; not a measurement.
{"formula": "BaSr2As2", "space_group": "P-3m1", "property": "point defect", "of": {"defect": "interstitial Ba"}, "method": {"name": "r²SCAN+rVV10 supercell at one k-point, searched from several starting structures in PBEsol, corrected for its size, and set against HSE06's band edges", "program": "VASP 6.6.1, with our DFT code for the band edges and the permittivity, and pydefect 0.10.1 for the correction"}, "notes": ["Charges from +2 to 0 were calculated, in a supercell of 50 atoms whose images lie 11.9 Å apart. There, at one mean-value k-point, away from Γ, VASP relaxed six defect structures with PBEsol, and then, with r²SCAN+rVV10, the best at each charge that the defect held. A relaxation stops, often at its first step in the second functional, once it is predicted to gain under 4 meV more in the first or 8 meV in the second, and that gain is counted. One that runs out of steps may have up to 50 meV left. The size correction (after Kumagai and Oba) uses a static permittivity of 13.6 to 15.8 by axis.", "Only its likeliest places were calculated, so a lower one may have been missed. Only the nearest neighbours are listed, so longer bonds may be left out.", "The remaining notes are on the crystal's structure and ground state.", "The gap in r²SCAN+rVV10 is typically 20 to 30% too narrow, by our tests."], "caution": "Some of these results are doubtful; see the notes after them.", "structure": {"cell": {"a": 5.116, "c": 7.905}, "sites": [["Ba", "1a", 0, 0, 0], ["Sr", "2d", "1/3", "2/3", 0.3496], ["As", "2d", "1/3", "2/3", 0.7591]], "relaxed_in": "r²SCAN+rVV10", "starting_structure": "a calculated one from the Alexandria database"}, "values": {"host_band_gap_eV": 2.02, "stable_charges": [2, 1, 0], "further_charges_may_be_stable": true, "transition_levels": [{"charges": "+2/+1", "above_valence_band_eV": 1.84, "below_conduction_band_eV": 0.18, "kind": "shallow donor"}, {"charges": "+1/0", "above_valence_band_eV": 1.98, "below_conduction_band_eV": 0.04, "kind": "shallow donor"}], "formation_energy_with_fermi_level_at_valence_band_top_eV": {"+2": -1.15, "+1": 0.69, "0": 2.67}, "formation_energy_with_fermi_level_in_mid_gap_eV": 0.87, "growth_for_these_energies": {"favours_the_defect": "most", "chemical_potentials_from_elements_at_0_K_eV": {"Ba": -0.8}, "in_equilibrium_with": ["solid Ba₃As₂ (structure by analogy)", "solid Ba₂₀As₁₃ from the Materials Project"]}, "opposite_growth": {"chemical_potentials_from_elements_at_0_K_eV": {"Ba": -1.16}, "in_equilibrium_with": ["solid Ba₃As₂ (structure by analogy)", "solid Ba₅As₄ (structure by analogy)"], "adds_to_formation_energy_eV": 0.36}}, "ground_state": {"method": "r²SCAN+rVV10", "program": "our DFT code", "energy_above_hull_meV_per_atom": 2, "magnetic_order": "none"}, "notes_on_the_results": {"notes": ["Aligned by the mean electrostatic potential, HSE06's valence-band top lies 0.21 eV below r²SCAN+rVV10's, and its conduction-band bottom 0.15 eV above r²SCAN+rVV10's, whose gap is 1.67 eV with the supercell's settings. Unless it is said below, a deep level stays put while those edges move, so its depth changes by that edge's shift.", "The level (+2/+1) is shallow: no deeper state of its electron was found by a search that began in PBEsol, and a hydrogen-like model with a calculated band mass of 0.67 free-electron masses binds it by roughly 0.18 eV. The level (+1/0) is shallow: no deeper state of its electron was found by a search that began in PBEsol, and a hydrogen-like model with a calculated band mass of 0.67 free-electron masses binds it by roughly 0.044 eV.", "At a charge of +2, it has 6 As at 3.40 to 3.47 Å, 6 Sr at 3.43 to 3.48 Å and 2 Ba at 4.03 Å.", "These energies put the crystal 2 meV per atom above its competing phases of other formulas, which is within the functional's error, so it is taken as level with them, which narrows the chemical potentials' range or fixes them. From its element at 0 K, whatever else that would form, it costs 0.80 eV less.", "No run was made at a negative charge, since the search stops where PBEsol shows no level of the defect's own for more electrons, so such a state isn't ruled out.", "With the Fermi level less than 0.58 eV above the valence-band top its energy is below zero, so it would form until it had pushed the Fermi level back."], "on_the_method": {"known_error": "This sort of defect wasn't checked systematically, but donors' levels deeper than 0.1 eV were 0.4 eV from measured ones on average, and anion vacancies' 0.6 eV; formation energies were 0.5 eV off for Schottky and Frenkel pairs, nearly all in halides, and a like calculation of neutral oxygen vacancies was 0.8 eV off."}}, "run_times": {"this_property": ["Our DFT code, r²SCAN single point, 2 runs (5 atoms): 7 s (75 k-points) and 9 s (288 k-points) on 4 vCPUs (AMD EPYC).", "Our DFT code, r²SCAN single point with band energies, 4 runs (5 atoms, 75 k-points): from 8 s (bands at 21 k-points) to 12 s (bands at 61 k-points) on 4 vCPUs (AMD EPYC), summing to 38 s.", "Our DFT code, HSE06 single point with band energies (5 atoms, 75 k-points, bands at 3 k-points): 32 s on 16 vCPUs (AMD EPYC).", "Our DFT code, r²SCAN single point with band energies (5 atoms, 144 k-points, bands at 4 k-points): 6 s on 4 vCPUs (AMD EPYC).", "Our DFT code, r²SCAN DFPT Γ-point phonons, permittivity and Born charges with their ground state (5 atoms, 108 k-points, further k-points of its own for the field's response): 24 s on 16 vCPUs (AMD EPYC).", "pydefect, finite-size charge corrections, 5 runs: 2 to 4 s each on 4 vCPUs, summing to 13 s.", "Its runs, timed or not, include those on the perfect crystal, and any on an element, but not those behind its hull of competing phases."]}}